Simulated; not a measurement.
{"material": "Ir(111) on LaGaO₃(100) (orthorhombic perovskite structure)", "family": "metal films on oxides and halides", "design": {"metal": "Ir(111)", "substrate": "LaGaO3(100)"}, "interface": "Ir(111) on LaGaO₃(100) (orthorhombic perovskite structure)", "metal_structure": "fcc", "model": "A clean film on a clean face, at 0 K. It is strained to a common cell with at least six of its atoms to a layer, and never to a smaller one or a multiple of that, even where the two lattices match, so it usually meets the face at many different sites. The work of adhesion is the work to part them, or twice the metal's surface energy if that is less. The contact angle follows from it by the Young–Dupré equation.", "method": "r²SCAN+rVV10 with PAW at 450 eV, in the DFT code. The learned potential PET-MAD searched for the face's reconstruction and the film's placing, and DFT relaxed the lowest that it found, with the ceramic's lower half held and the film's outer layers rigid. There is no dipole correction. Each material's crystal and surface energy, and an insulator's band edges, were calculated once beforehand, and aren't among this design's timed runs.", "check_against_measurements": {"summary": "The work of adhesion was compared with published wetting, mostly read at second hand (Harding 1970, Ogino 1973, Li 1992, Gladkikh 2015, and others). Nearly all is of liquid drops, whose works were divided by 0.78, the median ratio of the liquids' measured tensions to the calculated surface energies. On 46 pairs, changes were 0.73 J/m² off, against 0.84 for predicting none, but changes of substrate alone were no better than predicting none, and Fe, Co and Ni on silica came out about 1 J/m² too low. So the least change is supported only for a change of metal. A single contact angle, fitted to all pairs, does better, at 0.60. Pairs that reacted in the laboratory were left out, though some are allowed here, such as Ti on MgO. The angle was not scored, and the height and the barrier are unchecked. Three pairs that were found later, on Y₂O₃ and BaTiO₃, were missed by 0.4 to 0.6 J/m², and leave those figures nearly as they are. Only 16 of the listed crystals were compared, so the rest are unchecked, as are films of Sb, Bi and compounds.", "properties": {"work of adhesion": {"bar": "missed, with an error in a change of 0.73 J/m² where at most 0.45 was allowed, and 73% of signs right where 80% were needed", "least_change_taken_as_resolved": "0.8 J/m²"}}, "failed": {"a work of adhesion's change between two substrates": "an error in a change of 0.68 J/m², against a bar of 0.45 and 0.60 for predicting no change"}}, "work_of_adhesion_J_per_m2": 1.46, "work_to_part_J_per_m2": 1.46, "work_to_part_before_sides_relax_J_per_m2": 1.83, "work_to_part_by_PET_MAD_J_per_m2": 1.0, "given_back_as_sides_relax_J_per_m2": {"film": 0.07, "ceramic": 0.3}, "contact_angle_degrees": 120, "metal_surface_energy_J_per_m2": 2.91, "ceramic_surface_energy_mean_of_both_faces_J_per_m2": 1.59, "first_layer_above_highest_ceramic_atom_angstrom": 1.97, "first_layer_to_nearest_ceramic_atom": {"Ir–O": {"least_angstrom": 2.04, "mean_angstrom": 2.79, "film_atoms": 20, "film_atoms_near_the_least": 6, "near_means_within_angstrom": 0.35}, "Ir–La": {"least_angstrom": 3.0, "mean_angstrom": 3.58, "film_atoms": 20, "film_atoms_near_the_least": 5, "near_means_within_angstrom": 0.35}, "Ir–Ga": {"least_angstrom": 2.96, "mean_angstrom": 3.6, "film_atoms": 20, "film_atoms_near_the_least": 4, "near_means_within_angstrom": 0.35}}, "in_the_top_angstrom_of_a_cell_of_the_bare_face": "3 O and 1 La", "area_angstrom2": 128.1, "film_principal_strains": [0.013, -0.0065], "angle_as_laid_between_film_shortest_in_plane_bond_and_face_shortest_repeat_degrees": 25.1, "k_mesh": [3, 2, 1], "electron_barrier_with_HSE06_edges_eV": 2.5, "ceramic_HSE06_gap_on_its_mesh_eV": 5.53, "barrier_range_over_the_middle_atoms_eV": 0.42, "barrier_definition": "The bulk's HSE06 conduction edge, lined up on the electrostatic potential at the slab's middle atoms, less the slab's r²SCAN+rVV10 Fermi level. The range is the span of those atoms' line-ups. That span is between single sites of a thin, relaxed slab, and isn't the mean's error. In 173 test designs the innermost atoms alone moved the mean by at most about 0.25 eV.", "bulk_HSE06_and_r2SCAN_edges_seconds_on_16_CPUs": 175, "crystals": ["LaGaO₃ is indexed in Pnma, with a = 5.481 Å, b = 7.755 Å, c = 5.508 Å, as DFT relaxed it. It started from the Crystallography Open Database's entry 1526869, which PET-MAD relaxed first."], "structure_relaxed_by_PET_MAD": {"cell_angstrom": [[-7.755, 5.508, 0.0], [-7.755, -11.015, 0.0], [0.0, 0.0, 29.955]], "elements": ["O", "O", "O", "O", "O", "O", "La", "La", "La", "O", "O", "O", "Ga", "Ga", "Ga", "Ga", "Ga", "Ga", "O", "O", "O", "La", "La", "La", "O", "O", "O", "O", "O", "O", "O", "O", "O", "O", "O", "O", "La", "La", "La", "O", "O", "O", "Ga", "Ga", "Ga", "Ga", "Ga", "Ga", "O", "O", "O", "La", "La", "La", "O", "O", "O", "O", "O", "O", "O", "O", "O", "O", "O", "O", "La", "La", "La", "O", "O", "O", "Ga", "Ga", "Ga", "Ga", "Ga", "Ga", "O", "O", "O", "La", "La", "La", "O", "O", "O", "O", "O", "O", "O", "O", "O", "O", "O", "O", "La", "La", "La", "O", "O", "O", "Ga", "Ga", "Ga", "Ga", "Ga", "Ga", "O", "O", "O", "La", "La", "La", "O", "O", "O", "O", "O", "O", "Ir", "Ir", "Ir", "Ir", "Ir", "Ir", "Ir", "Ir", "Ir", "Ir", "Ir", "Ir", "Ir", "Ir", "Ir", "Ir", "Ir", "Ir", "Ir", "Ir", "Ir", "Ir", "Ir", "Ir", "Ir", "Ir", "Ir", "Ir", "Ir", "Ir", "Ir", "Ir", "Ir", "Ir", "Ir", "Ir", "Ir", "Ir", "Ir", "Ir", "Ir", "Ir", "Ir", "Ir", "Ir", "Ir", "Ir", "Ir", "Ir", "Ir", "Ir", "Ir", "Ir", "Ir", "Ir", "Ir", "Ir", "Ir", "Ir", "Ir", "Ir", "Ir", "Ir", "Ir", "Ir", "Ir", "Ir", "Ir", "Ir", "Ir", "Ir", "Ir", "Ir", "Ir", "Ir", "Ir", "Ir", "Ir", "Ir", "Ir"], "positions_angstrom": [[-11.711, -3.77, 5.5], [-3.956, 1.738, 5.5], [-3.956, -3.77, 5.5], [-7.678, -9.276, 5.5], [-7.678, 1.739, 5.5], [-7.678, -3.769, 5.5], [-9.695, -2.87, 6.322], [-9.695, -8.378, 6.322], [-9.695, 2.637, 6.322], [-5.818, -5.89, 6.349], [-13.574, -5.89, 6.349], [-5.818, -0.383, 6.349], [-7.688, -5.351, 6.534], [-7.688, -10.859, 6.534], [-7.688, 0.156, 6.534], [-11.703, -5.351, 6.534], [-3.948, 0.156, 6.534], [-3.948, -5.351, 6.534], [-9.694, -5.35, 6.51], [-1.939, 0.157, 6.51], [-9.694, 0.157, 6.51], [-13.573, -2.79, 6.552], [-5.817, 2.717, 6.552], [-5.817, -2.79, 6.552], [-11.418, -1.52, 7.59], [-11.418, -7.027, 7.59], [-3.663, -1.52, 7.59], [-7.972, -1.52, 7.591], [-7.972, -7.027, 7.591], [-7.972, 3.988, 7.591], [-11.898, -4.327, 8.124], [-4.142, 1.181, 8.124], [-4.142, -4.327, 8.124], [-7.49, -9.834, 8.124], [-7.49, 1.181, 8.124], [-7.49, -4.326, 8.124], [-9.694, -0.07, 9.069], [-9.694, -5.577, 9.069], [-1.939, -0.07, 9.069], [-5.817, -7.89, 9.191], [-5.817, 3.125, 9.191], [-5.817, -2.382, 9.191], [-7.738, -2.735, 9.205], [-7.738, -8.243, 9.205], [-7.738, 2.772, 9.205], [-11.651, -2.735, 9.205], [-11.651, -8.243, 9.205], [-3.896, -2.735, 9.205], [-9.695, -3.085, 9.18], [-9.695, -8.593, 9.18], [-9.695, 2.422, 9.18], [-13.572, -5.502, 9.418], [-5.817, 0.006, 9.418], [-5.817, -5.502, 9.418], [-11.352, -1.256, 10.479], [-11.352, -6.764, 10.479], [-3.596, -1.256, 10.479], [-8.037, -1.256, 10.479], [-8.037, -6.764, 10.479], [-8.037, 4.251, 10.479], [-11.89, -3.965, 10.827], [-4.097, 1.532, 10.835], [-4.11, -3.979, 10.819], [-7.524, -9.482, 10.84], [-7.504, 1.538, 10.834], [-7.519, -3.979, 10.813], [-9.704, -2.733, 11.808], [-9.678, -8.256, 11.843], [-1.94, -2.748, 11.823], [-5.831, -5.852, 11.956], [-13.576, -5.84, 11.972], [-5.802, -0.349, 11.948], [-7.769, -5.522, 12.017], [-7.762, -11.026, 12.023], [-7.741, -0.014, 12.012], [-11.645, -5.502, 12.008], [-3.861, -0.011, 12.027], [-11.634, -0.019, 12.011], [-9.71, -5.156, 12.05], [-1.931, 0.318, 12.106], [-9.681, 0.318, 12.068], [-13.605, -2.807, 12.209], [-5.782, 2.702, 12.153], [-5.826, -2.815, 12.139], [-11.415, -1.593, 13.152], [-11.377, -7.081, 13.152], [-3.659, -1.575, 13.174], [-7.975, -1.592, 13.149], [-8.016, -7.084, 13.201], [-7.952, 3.924, 13.158], [-11.948, -4.309, 13.685], [-4.074, 1.133, 13.72], [-4.155, -4.38, 13.635], [-7.557, -9.84, 13.742], [-7.397, 1.099, 13.684], [-7.52, -4.321, 13.639], [-9.672, -0.097, 14.588], [-9.746, -5.466, 14.567], [-1.919, -0.023, 14.661], [-5.861, -7.949, 14.699], [-5.757, 2.997, 14.652], [-5.791, -2.56, 14.667], [-7.794, -2.723, 14.713], [-7.834, -8.154, 14.872], [-7.789, 2.703, 14.636], [-11.63, -2.683, 14.744], [-11.587, -8.164, 14.742], [-3.779, -2.794, 14.657], [-9.714, -3.092, 14.722], [-9.73, -8.603, 14.812], [-9.664, 2.254, 14.509], [-13.638, -5.602, 14.992], [-5.73, -0.161, 14.976], [-5.846, -5.519, 14.983], [-11.458, -1.079, 15.772], [-11.524, -6.455, 15.761], [-3.522, -1.372, 15.853], [-7.897, -1.161, 15.78], [-8.022, -6.429, 15.791], [-7.944, 4.11, 15.837], [-17.97, -2.767, 17.91], [-14.108, -5.438, 17.964], [-12.963, -7.979, 17.914], [-19.549, -4.871, 17.893], [-16.816, -5.159, 17.941], [-15.678, -7.621, 17.79], [-14.495, -10.129, 17.891], [-21.105, -7.143, 17.955], [-18.45, -7.357, 17.818], [-17.21, -9.864, 17.884], [-16.019, -12.357, 17.806], [-22.616, -9.34, 17.863], [-19.94, -9.598, 17.875], [-18.804, -12.085, 17.799], [-17.582, -14.603, 17.853], [-16.358, -0.566, 17.772], [-21.458, -11.832, 17.984], [-12.559, -3.307, 17.862], [-11.389, -5.791, 17.747], [-15.245, -3.034, 17.858], [-17.851, -1.138, 20.019], [-13.978, -3.906, 20.111], [-12.812, -6.392, 20.075], [-19.421, -3.357, 20.089], [-16.696, -3.628, 20.099], [-15.54, -6.118, 20.098], [-14.42, -8.57, 20.053], [-20.975, -5.554, 20.089], [-18.256, -5.839, 20.075], [-17.104, -8.283, 20.005], [-15.937, -10.797, 20.053], [-22.546, -7.766, 20.075], [-19.783, -8.054, 20.09], [-18.634, -10.53, 20.042], [-17.476, -12.981, 19.999], [-24.069, -9.989, 20.025], [-21.353, -10.237, 20.101], [-20.155, -12.744, 20.082], [-11.261, -4.218, 20.001], [-15.151, -1.445, 20.097], [-9.987, -5.102, 22.241], [-13.864, -2.349, 22.241], [-12.701, -4.827, 22.241], [-11.538, -7.305, 22.241], [-16.579, -2.073, 22.241], [-15.416, -4.552, 22.241], [-14.252, -7.03, 22.241], [-13.089, -9.508, 22.241], [-18.13, -4.276, 22.241], [-16.967, -6.755, 22.241], [-15.803, -9.233, 22.241], [-14.64, -11.712, 22.241], [-19.681, -6.479, 22.241], [-18.518, -8.958, 22.241], [-17.354, -11.436, 22.241], [-16.191, -13.914, 22.241], [-21.232, -8.682, 22.241], [-20.069, -11.161, 22.241], [-18.906, -13.639, 22.241], [-22.783, -10.885, 22.241], [-18.001, -2.716, 24.455], [-14.123, -5.47, 24.455], [-12.96, -7.948, 24.455], [-19.552, -4.919, 24.455], [-16.837, -5.194, 24.455], [-15.674, -7.673, 24.455], [-14.511, -10.151, 24.455], [-21.103, -7.122, 24.455], [-18.388, -7.397, 24.455], [-17.225, -9.876, 24.455], [-16.062, -12.354, 24.455], [-22.654, -9.325, 24.455], [-19.94, -9.6, 24.455], [-18.776, -12.079, 24.455], [-17.613, -14.557, 24.455], [-16.45, -0.513, 24.455], [-21.491, -11.803, 24.455], [-12.572, -3.267, 24.455], [-11.409, -5.745, 24.455], [-15.286, -2.991, 24.455]]}, "structure_relaxed_by_DFT": {"cell_angstrom": [[-7.755, 5.508, 0.0], [-7.755, -11.015, 0.0], [0.0, 0.0, 29.955]], "elements": ["O", "O", "O", "O", "O", "O", "La", "La", "La", "O", "O", "O", "Ga", "Ga", "Ga", "Ga", "Ga", "Ga", "O", "O", "O", "La", "La", "La", "O", "O", "O", "O", "O", "O", "O", "O", "O", "O", "O", "O", "La", "La", "La", "O", "O", "O", "Ga", "Ga", "Ga", "Ga", "Ga", "Ga", "O", "O", "O", "La", "La", "La", "O", "O", "O", "O", "O", "O", "O", "O", "O", "O", "O", "O", "La", "La", "La", "O", "O", "O", "Ga", "Ga", "Ga", "Ga", "Ga", "Ga", "O", "O", "O", "La", "La", "La", "O", "O", "O", "O", "O", "O", "O", "O", "O", "O", "O", "O", "La", "La", "La", "O", "O", "O", "Ga", "Ga", "Ga", "Ga", "Ga", "Ga", "O", "O", "O", "La", "La", "La", "O", "O", "O", "O", "O", "O", "Ir", "Ir", "Ir", "Ir", "Ir", "Ir", "Ir", "Ir", "Ir", "Ir", "Ir", "Ir", "Ir", "Ir", "Ir", "Ir", "Ir", "Ir", "Ir", "Ir", "Ir", "Ir", "Ir", "Ir", "Ir", "Ir", "Ir", "Ir", "Ir", "Ir", "Ir", "Ir", "Ir", "Ir", "Ir", "Ir", "Ir", "Ir", "Ir", "Ir", "Ir", "Ir", "Ir", "Ir", "Ir", "Ir", "Ir", "Ir", "Ir", "Ir", "Ir", "Ir", "Ir", "Ir", "Ir", "Ir", "Ir", "Ir", "Ir", "Ir", "Ir", "Ir", "Ir", "Ir", "Ir", "Ir", "Ir", "Ir", "Ir", "Ir", "Ir", "Ir", "Ir", "Ir", "Ir", "Ir", "Ir", "Ir", "Ir", "Ir"], "positions_angstrom": [[-11.711, -3.77, 5.5], [-3.956, 1.738, 5.5], [-3.956, -3.77, 5.5], [-7.678, -9.276, 5.5], [-7.678, 1.739, 5.5], [-7.678, -3.769, 5.5], [-9.695, -2.87, 6.322], [-9.695, -8.378, 6.322], [-9.695, 2.637, 6.322], [-5.818, -5.89, 6.349], [-13.574, -5.89, 6.349], [-5.818, -0.383, 6.349], [-7.688, -5.351, 6.534], [-7.688, -10.859, 6.534], [-7.688, 0.156, 6.534], [-11.703, -5.351, 6.534], [-3.948, 0.156, 6.534], [-3.948, -5.351, 6.534], [-9.694, -5.35, 6.51], [-1.939, 0.157, 6.51], [-9.694, 0.157, 6.51], [-13.573, -2.79, 6.552], [-5.817, 2.717, 6.552], [-5.817, -2.79, 6.552], [-11.418, -1.52, 7.59], [-11.418, -7.027, 7.59], [-3.663, -1.52, 7.59], [-7.972, -1.52, 7.591], [-7.972, -7.027, 7.591], [-7.972, 3.988, 7.591], [-11.898, -4.327, 8.124], [-4.142, 1.181, 8.124], [-4.142, -4.327, 8.124], [-7.49, -9.834, 8.124], [-7.49, 1.181, 8.124], [-7.49, -4.326, 8.124], [-9.694, -0.07, 9.069], [-9.694, -5.577, 9.069], [-1.939, -0.07, 9.069], [-5.817, -7.89, 9.191], [-5.817, 3.125, 9.191], [-5.817, -2.382, 9.191], [-7.738, -2.735, 9.205], [-7.738, -8.243, 9.205], [-7.738, 2.772, 9.205], [-11.651, -2.735, 9.205], [-11.651, -8.243, 9.205], [-3.896, -2.735, 9.205], [-9.695, -3.085, 9.18], [-9.695, -8.593, 9.18], [-9.695, 2.422, 9.18], [-13.572, -5.502, 9.418], [-5.817, 0.006, 9.418], [-5.817, -5.502, 9.418], [-11.352, -1.256, 10.479], [-11.352, -6.764, 10.479], [-3.596, -1.256, 10.479], [-8.037, -1.256, 10.479], [-8.037, -6.764, 10.479], [-8.037, 4.251, 10.479], [-11.903, -3.968, 10.813], [-4.109, 1.53, 10.822], [-4.116, -3.979, 10.806], [-7.519, -9.482, 10.824], [-7.496, 1.537, 10.822], [-7.516, -3.98, 10.802], [-9.7, -2.732, 11.818], [-9.681, -8.256, 11.849], [-1.94, -2.751, 11.823], [-5.831, -5.849, 11.937], [-13.579, -5.843, 11.96], [-5.8, -0.351, 11.937], [-7.771, -5.518, 12.01], [-7.767, -11.018, 12.009], [-7.744, -0.015, 12.003], [-11.646, -5.496, 12.0], [-3.86, -0.01, 12.019], [-11.631, -0.016, 12.002], [-9.714, -5.142, 12.025], [-1.932, 0.335, 12.071], [-9.679, 0.332, 12.035], [-13.604, -2.786, 12.182], [-5.78, 2.706, 12.136], [-5.826, -2.808, 12.126], [-11.407, -1.582, 13.135], [-11.389, -7.066, 13.146], [-3.642, -1.559, 13.164], [-7.979, -1.586, 13.139], [-8.03, -7.07, 13.18], [-7.948, 3.944, 13.149], [-11.96, -4.304, 13.654], [-4.076, 1.146, 13.69], [-4.161, -4.368, 13.603], [-7.573, -9.821, 13.703], [-7.393, 1.108, 13.65], [-7.516, -4.319, 13.614], [-9.67, -0.104, 14.574], [-9.751, -5.47, 14.55], [-1.918, -0.019, 14.647], [-5.862, -7.93, 14.646], [-5.763, 2.984, 14.643], [-5.787, -2.539, 14.622], [-7.788, -2.748, 14.714], [-7.829, -8.148, 14.852], [-7.795, 2.693, 14.609], [-11.641, -2.693, 14.727], [-11.595, -8.166, 14.738], [-3.782, -2.802, 14.643], [-9.722, -3.097, 14.68], [-9.737, -8.582, 14.792], [-9.664, 2.252, 14.455], [-13.652, -5.611, 14.902], [-5.742, -0.157, 14.921], [-5.836, -5.512, 14.945], [-11.446, -1.084, 15.728], [-11.545, -6.43, 15.73], [-3.51, -1.376, 15.814], [-7.909, -1.173, 15.736], [-8.024, -6.414, 15.747], [-7.958, 4.087, 15.797], [-17.966, -2.756, 17.81], [-14.1, -5.427, 17.862], [-12.95, -7.97, 17.82], [-19.548, -4.859, 17.807], [-16.817, -5.152, 17.85], [-15.661, -7.612, 17.746], [-14.503, -10.109, 17.801], [-21.094, -7.132, 17.857], [-18.428, -7.349, 17.759], [-17.209, -9.85, 17.787], [-16.009, -12.339, 17.744], [-22.627, -9.315, 17.749], [-19.935, -9.576, 17.772], [-18.794, -12.066, 17.736], [-17.581, -14.578, 17.76], [-16.356, -0.552, 17.718], [-21.454, -11.814, 17.881], [-12.552, -3.282, 17.767], [-11.392, -5.779, 17.701], [-15.249, -3.03, 17.771], [-17.845, -1.138, 19.923], [-13.968, -3.894, 20.01], [-12.812, -6.379, 19.972], [-19.412, -3.338, 19.988], [-16.691, -3.615, 20.002], [-15.536, -6.106, 20.001], [-14.402, -8.558, 19.964], [-20.971, -5.553, 19.981], [-18.247, -5.829, 19.977], [-17.102, -8.279, 19.917], [-15.934, -10.787, 19.954], [-22.532, -7.754, 19.977], [-19.787, -8.035, 19.995], [-18.628, -10.519, 19.936], [-17.474, -12.984, 19.905], [-24.06, -9.976, 19.926], [-21.344, -10.235, 19.986], [-20.159, -12.727, 19.988], [-11.253, -4.2, 19.907], [-15.144, -1.435, 19.996], [-9.982, -5.091, 22.149], [-13.859, -2.337, 22.149], [-12.696, -4.815, 22.149], [-11.533, -7.294, 22.149], [-16.574, -2.062, 22.149], [-15.41, -4.54, 22.149], [-14.247, -7.018, 22.149], [-13.084, -9.497, 22.149], [-18.125, -4.264, 22.149], [-16.962, -6.743, 22.149], [-15.798, -9.221, 22.149], [-14.635, -11.7, 22.149], [-19.676, -6.468, 22.149], [-18.513, -8.946, 22.149], [-17.349, -11.424, 22.149], [-16.186, -13.903, 22.149], [-21.227, -8.67, 22.149], [-20.064, -11.149, 22.149], [-18.9, -13.627, 22.149], [-22.778, -10.874, 22.149], [-17.996, -2.704, 24.362], [-14.118, -5.458, 24.362], [-12.954, -7.936, 24.362], [-19.547, -4.907, 24.362], [-16.832, -5.182, 24.362], [-15.669, -7.661, 24.362], [-14.506, -10.139, 24.362], [-21.098, -7.11, 24.362], [-18.383, -7.386, 24.362], [-17.22, -9.864, 24.362], [-16.057, -12.342, 24.362], [-22.649, -9.313, 24.362], [-19.934, -9.588, 24.362], [-18.771, -12.067, 24.362], [-17.608, -14.545, 24.362], [-16.444, -0.501, 24.362], [-21.486, -11.792, 24.362], [-12.567, -3.255, 24.362], [-11.403, -5.733, 24.362], [-15.281, -2.979, 24.362]]}, "run_times": ["search of a film's placings with PET-MAD (200 atoms): 125 s on 16 vCPUs (AMD EPYC).", "r²SCAN+rVV10 relaxation of a slab, 5 runs (80 to 200 atoms): 71 to 1,227 s each on 16 vCPUs (AMD EPYC, Intel Xeon).", "r²SCAN+rVV10 levels of a slab (200 atoms): 197 s on 16 vCPUs (AMD EPYC)."]}